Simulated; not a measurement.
{"formula": "RbCeAuTe3", "space_group": "Cmcm", "property": "electric field gradients and quadrupole couplings", "method": {"name": "r²SCAN+rVV10", "program": "dft", "known_error": "These runs use's own PAW data, which differ from the ground state's."}, "notes": ["The gradients are for atoms at rest. Vzz is the tensor's principal value of largest size. A coupling is the size of eQVzz/h, for the isotope's tabulated quadrupole moment Q (Stone, IAEA, INDC(NDS)-0833, 2021). A site's number counts its element's sites in the structure's order.", "Spin–orbit coupling is left out, which can move the gradients at and beside Ce, Au and Te. In our tests it moved some heavy elements' by next to nothing, and Bi's in Bi₂Se₃ by over half.", "The remaining notes are on the crystal's structure and ground state.", "r²SCAN leaves the 4f electron of trivalent Ce at the Fermi level, which can make an insulator a metal. A partly filled 4f shell has several states in r²SCAN, and a calculation can end in one that is up to 0.1 eV per atom above the lowest.", "Without spin–orbit coupling, a narrow gap in r²SCAN+rVV10 of a compound of Sb, Te, Hg or Tl can be too wide as well as too narrow.", "With spin–orbit coupling a gap in r²SCAN+rVV10 is usually too narrow, so it needn't be nearer the real one than the gap without."], "caution": "Some of these results are doubtful; see the notes after them.", "structure": {"cell": {"a": 4.425, "b": 15.911, "c": 11.432}, "sites": [["Rb", "4c", 0, 0.2477, 0.25], ["Ce", "4a", 0, 0, 0], ["Au", "4c", 0, 0.5372, 0.25], ["Te", "4c", 0, 0.9294, 0.25], ["Te", "8f", 0, 0.3681, 0.5499]], "relaxed_in": "r²SCAN+rVV10", "starting_structure": "a guess, made by putting other elements into another crystal's structure, and relaxing or resizing it with learned potentials"}, "values": {"sites": {"Rb": {"Vzz_1e21_V_per_m2": 0.62, "asymmetry": 0.71, "isotope": "87Rb", "quadrupole_coupling_size_MHz": 2.02, "highest_NQR_line_MHz": 1.09}, "Ce": {"Vzz_1e21_V_per_m2": null}, "Au": {"Vzz_1e21_V_per_m2": -5.4, "asymmetry": 0.07, "Vzz_axis": "along c", "isotope": "197Au", "quadrupole_coupling_size_MHz": 71.4, "highest_NQR_line_MHz": 35.7}, "Te1": {"Vzz_1e21_V_per_m2": 20.5, "asymmetry": 0.89}, "Te2": {"Vzz_1e21_V_per_m2": 25.6, "asymmetry": 0.09}}}, "ground_state": {"method": "r²SCAN+rVV10", "program": "dft", "energy_above_hull_meV_per_atom": 11, "magnetic_order": "none"}, "notes_on_the_results": {"notes": ["In 10²¹ V/m², Vzz comes out as +5.15 (asymmetry 0.66) at Ce. That isn't given as a value, since the f shell may be partly filled, and this calculation can't be relied on for which of its orbitals are filled.", "By Löwdin's projections in the DFT code, Au's d orbitals hold 9.73 electrons, and dxy + dx²−y² − (dxz + dyz)/2 − dz² is +0.04, with z along the axis of Vzz. These counts move charge from anions to cations, so they compare only between sites with like neighbours, and to about 0.03 electron. A positive imbalance makes Vzz more positive, but uneven p orbitals, which aren't counted, often outweigh it.", "The gradient at Au is less sure than the known error says. Those of linear gold(I) were 11 to 38% too small, and those of square-planar gold(III) up to 1.9 mm/s off, most of all where the measured one is near zero.", "Where the asymmetry is near 1, Vzz's sign and axis say little.", "The remaining notes are on the crystal's structure and ground state.", "Its Ce comes out tetravalent, with no moment, which is doubtful in a compound without N, O, F or Cl: in our tests Ce was trivalent in all 30 such compounds that had a gap and a measured structure, though most of their formulas ask for that. So the real crystal, if it exists, may have moments on Ce, and then a narrower gap or none, whatever the method's usual error."]}, "run_times": {"this_property": ["r²SCAN+rVV10 single point with electric field gradients (12 atoms, 120 k-points): 38 s on 4 vCPUs (Intel Xeon).", "r²SCAN+rVV10 single point (12 atoms, 120 k-points): 2.5 min on 4 vCPUs (Intel Xeon).", "Together these used 13 vCPU-minutes."]}}